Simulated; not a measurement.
{"formula": "Ba(AsF6)2", "space_group": "P-1", "property": "orbital make-up of the electronic states", "method": {"name": "r²SCAN+rVV10, with Löwdin's projections of the states", "program": "our DFT code", "known_error": "In our tests on 61 crystals, our DFT code and VASP agreed within 0.05 eV on a centre and 1 point on a share nine times in ten, but another choice of orbitals often changes a share by 10 to 60% of itself, and typically moves a centre by 0.1 eV, or by 0.3 for an early metal's d and 0.7 for a metal's p."}, "notes": ["Our DFT code projects the states on free atoms' orbitals, made orthogonal by Löwdin's method, and our own script averages over energy, so counts and shares are approximate.", "A shell's centre is the mean energy of the middle 80% of its filled states, over all its element's atoms, and its marks are the means around their 10% and 90% points. Its count includes its share of the bonds, so a formally empty shell has one too.", "What a shell has below the lowest energy that is counted, as in the 2s bands of N, O and F, is left out, so its count can be short.", "Energies are from the valence-band top, and states are counted down to −12 eV, or −17 for Ba 5p and As 4s. A shell may have gaps between its marks, so its centre is a mean and needn't be a level. Weight in a distant band can pull a mark far out, and the centre too.", "The shares of the highest filled and the lowest empty state are means over any states that are degenerate with them. Those within 0.3 eV can differ, since a flatter band nearby can outweigh that state.", "The rest of the states lies in shells that aren't named, such as most elements' outer s, or in no orbital, as between the atoms. Most metals' empty p shells aren't projected on, so their neighbours' counts and shares take in part of that weight.", "The empty d shell of Ba is projected on for the shares, and not for the counts.", "The d shell of Ba is wide enough to take in part of the neighbours' states, so its weight in the filled states can be too high.", "These states are calculated without spin–orbit coupling, which would split Ba 5p.", "The remaining notes are on the crystal's structure and ground state.", "The gap of a halide in r²SCAN+rVV10 is typically 25 to 35% too narrow, by our tests."], "structure": {"cell": {"a": 4.813, "b": 4.819, "c": 8.67, "alpha": 101.64, "beta": 92.55, "gamma": 96.72}, "sites": [["Ba", "1a", 0, 0, 0], ["As", "2i", 0.3964, 0.3121, 0.7236], ["F", "2i", 0.1362, 0.4622, 0.8466], ["F", "2i", 0.178, 0.9894, 0.6974], ["F", "2i", 0.2463, 0.4035, 0.5648], ["F", "2i", 0.34, 0.8387, 0.3708], ["F", "2i", 0.3947, 0.3582, 0.2182], ["F", "2i", 0.4702, 0.7791, 0.0974]], "relaxed_in": "r²SCAN+rVV10", "starting_structure": "a calculated one from the Open Quantum Materials Database"}, "values": {"filled_shells": {"Ba 5p": {"electrons_per_atom": 6.0, "centre_eV": -8.49, "lower_mark_eV": -8.9, "upper_mark_eV": -6.9}, "As 4s": {"electrons_per_atom": 0.6, "centre_eV": -8.29, "lower_mark_eV": -8.9, "upper_mark_eV": -7.9}, "As 4p": {"electrons_per_atom": 0.9, "centre_eV": -4.52, "lower_mark_eV": -4.7, "upper_mark_eV": -3.7}, "F 2p": {"electrons_per_atom": 5.6, "centre_eV": -1.73, "lower_mark_eV": -4.8, "upper_mark_eV": -0.2}}, "shares_within_0.3_eV_of_the_valence_band_top_percent": {"F 2p": 99}, "shares_within_0.3_eV_of_the_conduction_band_bottom_percent": {"As 4s": 40, "F 2p": 34, "Ba 5d": 1, "the rest": 24}, "shares_of_the_highest_filled_state_percent": {"F 2p": 100}, "shares_of_the_lowest_empty_state_percent": {"As 4s": 37, "F 2p": 32, "Ba 5d": 1, "the rest": 30}}, "ground_state": {"method": "r²SCAN+rVV10", "program": "our DFT code", "energy_above_hull_meV_per_atom": 0, "magnetic_order": "none"}, "notes_on_the_results": {"notes": ["The highest energy at which Ba 5p holds most of the states is −8.43 eV, with no empty range between that and the next filled states.", "The remaining notes are on the crystal's structure and ground state.", "The crystal's relaxation began in space group P1 with 15 atoms in the primitive cell, and ended within 0.03 Å of the higher symmetry of space group P-1."]}, "run_times": {"this_property": ["Our DFT code, r²SCAN+rVV10 single point with density of states, 2 runs (15 atoms, 108 k-points, 1,008-point k-mesh for the density of states): 36 to 41 s each on 16 vCPUs (AMD EPYC).", "Of these, the runs added for the analysis of the shells (methods run: r²SCAN+rVV10) used 11 vCPU-minutes.", "Of these, the runs added for the analysis of the band edges (methods run: r²SCAN+rVV10) used 9.6 vCPU-minutes.", "A calculation may also rest on runs that weren't added for it."]}}